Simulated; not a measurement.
{"formula": "La4Ag5Sb7", "space_group": "I-42m", "property": "orbital make-up of the electronic states", "method": {"name": "r²SCAN+rVV10, with Löwdin's projections of the states", "program": "our DFT code", "known_error": "In our tests on 61 crystals, our DFT code and VASP agreed within 0.05 eV on a centre and 1 point on a share nine times in ten, but another choice of orbitals often changes a share by 10 to 60% of itself, and typically moves a centre by 0.1 eV, or by 0.3 for an early metal's d and 0.7 for a metal's p."}, "notes": ["Our DFT code projects the states on free atoms' orbitals, made orthogonal by Löwdin's method, and our own script averages over energy, so counts and shares are approximate.", "A shell's centre is the mean energy of the middle 80% of its filled states, over all its element's atoms, and its marks are the means around their 10% and 90% points. Its count includes its share of the bonds, so a formally empty shell has one too.", "Energies are from the Fermi level, and states are counted down to −12 eV, or −17 for La 5d, Sb 5s and Sb 5p. A shell may have gaps between its marks, so its centre is a mean and needn't be a level. Weight in a distant band can pull a mark far out, and the centre too.", "Densities of states are of both spins, and are converged to about 5%, except beside narrow peaks and in dips. Those at the Fermi level are averaged over about 0.1 eV, so beside a steep edge they take in its tail.", "The rest of the states lies in shells that aren't named, such as most elements' outer s, or in no orbital, as between the atoms. Most metals' empty p shells aren't projected on, so their neighbours' counts and shares take in part of that weight.", "The d shell of La is wide enough to take in part of the neighbours' states, so its weight in the filled states and at the Fermi level can be too high.", "The f shell of La is empty in the free atom, so its count is mixed in from other states, and its weight in the filled states and at the Fermi level depends much on the projection.", "These states are calculated without spin–orbit coupling, which would split Sb 5p."], "values": {"filled_shells": {"La 5d": {"electrons_per_atom": 2.2, "centre_eV": -2.53, "lower_mark_eV": null, "upper_mark_eV": -0.8}, "La 4f": {"electrons_per_atom": 0.2, "centre_eV": -1.52, "lower_mark_eV": -5.1, "upper_mark_eV": -0.4}, "Ag 4d": {"electrons_per_atom": 9.8, "centre_eV": -4.92, "lower_mark_eV": -5.6, "upper_mark_eV": -3.8}, "Sb 5s": {"electrons_per_atom": 1.6, "centre_eV": -9.24, "lower_mark_eV": -10.3, "upper_mark_eV": -5.4}, "Sb 5p": {"electrons_per_atom": 3.6, "centre_eV": -2.44, "lower_mark_eV": -5.2, "upper_mark_eV": -0.8}}, "states_at_the_fermi_level_per_eV_per_atom": 0.16, "mean_states_per_eV_per_atom_in_ranges_from_the_fermi_level": {"−1.5 to 0 eV": 0.56, "−0.3 to 0 eV": 0.13, "0 to 0.3 eV": 0.2, "0 to 1.5 eV": 0.3}, "shares_at_the_fermi_level_percent": {"Sb 5p": 55, "La 5d": 23, "La 4f": 7, "Ag 4d": 4, "Sb 5s": 4, "the rest": 7}, "states_at_the_fermi_level_per_eV_per_atom_of_its_element": {"La 5d": 0.15, "La 4f": 0.043, "Ag 4d": 0.023, "Sb 5s": 0.016, "Sb 5p": 0.2}}, "structure": {"cell": {"a": 6.179, "c": 21.835}, "sites": [["La", "8i", 0.2433, 0.2433, 0.3815], ["Ag", "2a", 0, 0, 0], ["Ag", "4d", 0, 0.5, 0.25], ["Ag", "4e", 0, 0, 0.2515], ["Sb", "2b", 0, 0, 0.5], ["Sb", "4c", 0, 0.5, 0], ["Sb", "8i", 0.245, 0.245, 0.1649]], "relaxed_in": "r²SCAN+rVV10", "starting_structure": "a calculated one from the Alexandria database"}, "ground_state": {"method": "r²SCAN+rVV10", "program": "our DFT code", "energy_above_hull_meV_per_atom": 44, "magnetic_order": "none"}, "notes_on_the_results": {"notes": ["Part of La 5d lies far down, among the s bands, which pull its lower mark down to −7.8 eV, so that isn't given as a value.", "Within 1.5 eV of the Fermi level the density of states, per eV and atom and averaged over about 0.1 eV, is highest (0.91) at −1.35 eV. It stays above half of that from −2.68 to −0.48 eV, which reaches beyond those 1.5 eV. Within 1.5 eV of the Fermi level it is lowest (0.11) at −0.20 eV."]}, "run_times": {"this_property": ["Our DFT code, r²SCAN+rVV10 single point with density of states (16 atoms, 6×6×6 k-mesh, 11×11×11 k-mesh for the density of states): 1.7 min on 16 vCPUs (AMD EPYC)."]}}